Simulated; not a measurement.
{"formula": "NdNi4Cd", "space_group": "F-43m", "property": "orbital make-up of the electronic states", "method": {"name": "r²SCAN, with Löwdin's projections of the states", "program": "our DFT code", "known_error": "In our tests on 61 crystals, our DFT code and VASP agreed within 0.05 eV on a centre and 1 point on a share nine times in ten, but another choice of orbitals often changes a share by 10 to 60% of itself, and typically moves a centre by 0.1 eV, or by 0.3 for an early metal's d and 0.7 for a metal's p."}, "notes": ["Our DFT code projects the states on free atoms' orbitals, made orthogonal by Löwdin's method, and our own script averages over energy, so counts and shares are approximate.", "A shell's centre is the mean energy of the middle 80% of its filled states, over all its element's atoms, and its marks are the means around their 10% and 90% points. Its count includes its share of the bonds, so a formally empty shell has one too.", "In our tests against measurement (in arXiv:1505.05245 and arXiv:2007.11150), r²SCAN put the d states of Zn and Cd 1.6 to 3.2 eV too high.", "Energies are from the Fermi level, and states are counted down to −12 eV, or −17 for Nd 5d and Cd 4d. A shell may have gaps between its marks, so its centre is a mean and needn't be a level. Weight in a distant band can pull a mark far out, and the centre too.", "Densities of states are of both spins, and are converged to about 5%, except beside narrow peaks and in dips. Those at the Fermi level are averaged over about 0.1 eV, so beside a steep edge they take in its tail.", "The rest of the states lies in shells that aren't named, such as most elements' outer s, or in no orbital, as between the atoms. Most metals' empty p shells aren't projected on, so their neighbours' counts and shares take in part of that weight.", "The d shell of Nd is wide enough to take in part of the neighbours' states, so its weight in the filled states and at the Fermi level can be too high.", "The remaining notes are on the crystal's structure and ground state.", "Nd is calculated as trivalent, with its 4f electrons held in the core, so their moment and levels are left out. Its PAW file is pslibrary's, regenerated with an added f projector that was set by agreement with VASP."], "caution": "The crystal's structure or ground state is in some doubt; see the notes after the results.", "values": {"filled_shells": {"Nd 5d": {"electrons_per_atom": 2.9, "centre_eV": -2.65, "lower_mark_eV": -5.2, "upper_mark_eV": -0.8}, "Ni 3d": {"electrons_per_atom": 8.9, "centre_eV": -1.64, "lower_mark_eV": -3.0, "upper_mark_eV": -0.6}, "Cd 4d": {"electrons_per_atom": 9.9, "centre_eV": -9.11, "lower_mark_eV": -9.2, "upper_mark_eV": -9.0}}, "states_at_the_fermi_level_per_eV_per_atom": 0.46, "mean_states_per_eV_per_atom_in_ranges_from_the_fermi_level": {"−1.5 to 0 eV": 2.02, "−0.3 to 0 eV": 0.79, "0 to 0.3 eV": 0.45, "0 to 1.5 eV": 0.52}, "shares_at_the_fermi_level_percent": {"Ni 3d": 77, "Nd 5d": 6, "the rest": 16}, "states_at_the_fermi_level_per_eV_per_atom_of_its_element": {"Nd 5d": 0.18, "Ni 3d": 0.53, "Cd 4d": 0.003}}, "structure": {"cell": {"a": 7.064}, "sites": [["Nd", "4a", 0, 0, 0], ["Ni", "16e", 0.6233, 0.6233, 0.6233], ["Cd", "4c", 0.25, 0.25, 0.25]], "relaxed_in": "r²SCAN", "starting_structure": "a calculated one from the Materials Project"}, "ground_state": {"method": "r²SCAN", "program": "our DFT code", "energy_above_hull_meV_per_atom": 0, "magnetic_order_without_4f_moments": "ferromagnetic"}, "notes_on_the_results": {"notes": ["Within 1.5 eV of the Fermi level the density of states, per eV and atom and averaged over about 0.1 eV, is highest (3.28) at −0.80 eV. It stays above half of that from −2.63 to −0.63 eV, which reaches beyond those 1.5 eV. Within 1.5 eV of the Fermi level it is lowest (0.40) at the upper end of that range.", "The remaining notes are on the crystal's structure and ground state.", "DFT often gives a metal weak moments, outside its 4f shells, that the real one lacks, so this one's may not be real."]}, "run_times": {"this_property": ["Our DFT code, r²SCAN single point with density of states (6 atoms, 9×9×9 k-mesh, 16×16×16 k-mesh for the density of states, spin-polarised): 71 s on 4 vCPUs (AMD EPYC)."]}}